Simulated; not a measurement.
{"fragment": "Ru(Me-amd)", "formula": "RuC4H9N2", "abbreviations": {"Me-amd": "N,N'-dimethylacetamidinate, C4H9N2"}, "face": "Ru(10-11)", "about": "Part of a network of reactions for the thermal atomic layer deposition of Ru on itself. The slab was cut from the crystal at rev-vdW-DF2's lattice (a = 2.711, c = 4.276 Å), and is 6.5 Å thick, with its lowest 50% of atoms held. In rev-vdW-DF2 its surface energy is 10% above that of the lowest face that was tried, (0001). In rev-vdW-DF2's tests of this slab with Cl, CO and an adatom, a finer k-mesh than the energies' moved an energy of adsorption by up to 0.02 eV (1.0%), a wider cell (where the site was the same) by 0.008 eV (0.4%), and more held layers by 0.09 eV (4.8%), where the percentages are of those energies' mean size.", "method": "Plane-wave PAW DFT. rev-vdW-DF2 made the structures and vibrations, from starts that learned potentials proposed, and r²SCAN+rVV10, optB88-vdW and RPBE are single points on those structures. optB88-vdW is close kin to rev-vdW-DF2, so their agreement shows little, and RPBE has no dispersion, so it binds large fragments too weakly. A star marks what is adsorbed. Each fragment is alone in its cell on a clean face, where a film that grows is crowded and rough. Energies are electronic, with no zero-point energy unless they say so. The slab is Ru56, with its lowest 28 atoms held, in a cell of 0.93 nm² by 25 Å, with a dipole correction. Its k-mesh is 2×2 shifted for structures and 3×3 for energies, which are extrapolated from a Gaussian smearing of 0.2 eV. Each energy had a search for lower electronic states. rev-vdW-DF2's also tested for a magnet, and the other methods have spin only where it found one. Free molecules and solids were relaxed in rev-vdW-DF2 too, in cells and meshes of their own, and each method has one cutoff for them and the slab. Atoms count as bonded within 1.22 times the sum of their covalent radii plus 0.1 Å, and hollows of different stacking aren't told apart. Wavenumbers are with the slab held still, so by the reduced mass the stretch of a bond to one of its atoms is too low, by up to about half where that atom is much the lighter.", "search": "The learned potential PET-MAD relaxed 112 starts, which were made by docking it at random sites. It then tried 96 changes to the lowest. Another learned potential relaxed 144 more starts. DFT relaxed 5 of the proposed structures.", "known_errors": ["Against 9 binding energies of H, O and small molecules on Ru, Rh and Ir, derived from measurements, the mean absolute error was 0.33 eV (29% of the mean size) in rev-vdW-DF2, 0.49 (43%) in r²SCAN+rVV10, 0.33 (29%) in optB88-vdW and 0.29 (25%) in RPBE. In rev-vdW-DF2, all of them were too strong. RPBE's error is mostly that of NH₃ and two alkanes, which it binds too weakly or not at all. In rev-vdW-DF2, 7 differences between them of over 0.2 eV (0.61 on average) were 25% off, and 100% had the right sign. So rev-vdW-DF2 missed our pass mark (0.2 eV and 25%, with differences under 50% off and 85% right in sign). Trends between faces are barely tested. No measured case had a halogen, a precursor or a large ligand, or was on Mo or a compound.", "In all 26 whole reactions that were checked against tabulated enthalpies (of metal halides, carbonyls and RuO₄), all four methods put the way from the gaseous precursor to the film too far uphill, by a mean 1.6 to 1.9 eV a molecule (47% to 57% of the mean size). Their spread doesn't show this error, and how it's shared among the steps is unknown.", "A random 75 early fragments were searched again, about three times as hard and from another seed. In rev-vdW-DF2 that found a state over 0.1 eV lower (3% of a mean formation energy) in 6 of them, by at most 0.8 eV. The larger ones among them had had about 50 to 65 starts on PET-MAD, where later ones have 112."], "first_starts_that_became_something_else_on_PET-MAD": {"Ru* + Me-amd*": 3, "RuH(CH3CNCH3)(CH2N)*": 1, "Ru(CH3NC(CH3)NCH2)* + H*": 1}, "formation_energy_eV": {"reaction": "Ru(solid) + 4 CH4(g) + 2 NH3(g) → Ru(Me-amd)* + 6.5 H2(g)", "rev-vdW-DF2": 3.16, "r²SCAN+rVV10": 3.49, "optB88-vdW": 3.09, "RPBE": 5.7, "range": "2.61 eV, 68% of their mean size (0.40 eV without RPBE)", "signs": "agree"}, "in_rev-vdW-DF2": {"bonded": "Ru to 4 Ru; N to 1 Ru; C to 1 Ru; N to 2 Ru", "bonds_to_the_slab_Å": {"Ru1–Ru(s)": [2.38, 2.42, 2.63, 2.68], "N6–Ru(s)": [2.09], "C7–Ru(s)": [2.12], "N12–Ru(s)": [2.12, 2.13]}, "own_bonds_Å": {"Ru1–N6": 2.08, "C2–N6": 1.48, "N6–C7": 1.44, "C7–C8": 1.51, "C7–N12": 1.41, "N12–C13": 1.47}, "bader_charge_e": -0.52, "bader_charges_e": {"Ru1": 0.14, "C2": 0.28, "N6": -0.98, "C7": 0.56, "C8": 0.02, "N12": -1.01, "C13": 0.31}, "work_function_eV": {"clean": 5.2, "with_it": 3.92}, "d_band_centre_of_the_bonded_atoms_when_clean_eV": -1.38, "largest_move_of_a_slab_atom_Å": 0.16, "wavenumbers_cm-1": "102 113 124 135 144 165 180 194 201 223 234 250 298 326 356 396 529 561 643 755 893 984 1007 1039 1067 1071 1085 1121 1181 1233 1343 1368 1385 1394 1407 1413 1419 1422 1431 2876 2880 2899 2941 2944 2974 2984 3005 3024", "poses_and_their_eV_above_it_on_the_structures_mesh": [["Ru to 4 Ru; N to 1 Ru; C to 1 Ru; N to 2 Ru", 0.0], ["Ru to 4 Ru; N to 2 Ru; C to 1 Ru; N to 1 Ru", 0.01], ["Ru to 4 Ru; N to 1 Ru", 0.2], ["Ru to 4 Ru; N to 2 Ru", 0.3], ["Ru to 4 Ru; N to 1 Ru (×2)", 0.34]], "structure_Å": "Ru1 0.00 0.00 1.51; C2 1.50 2.22 2.83; H3 1.55 1.85 3.87; H4 2.25 3.01 2.68; H5 0.51 2.66 2.65; N6 1.72 1.11 1.88; C7 3.02 0.49 2.02; C8 3.16 -0.48 3.17; H9 2.33 -1.20 3.13; H10 3.13 0.04 4.14; H11 4.10 -1.04 3.11; N12 4.08 1.36 1.66; C13 5.23 1.46 2.57; H14 4.92 1.97 3.50; H15 6.02 2.06 2.09; H16 5.66 0.47 2.81; Ru(s) 1.49 1.35 -0.18; Ru(s) 1.46 -1.41 -0.24; Ru(s) -1.19 1.43 0.02; Ru(s) -1.17 -1.54 0.06; Ru(s) 3.77 -0.07 0.12; Ru(s) 3.75 2.72 0.07"}, "run_times": ["a search for a fragment's poses with the learned potential PET-MAD (72 atoms): 753 s on 16 vCPUs (AMD EPYC).", "relaxations with a learned potential, and not DFT (72 atoms): 30 s on one shared H100.", "rev-vdW-DF2 relaxation of a slab, 6 runs (56 to 72 atoms): 27 to 621 s each on 16 vCPUs (AMD EPYC, Intel Xeon).", "rev-vdW-DF2 single point on a slab, with a search for lower electronic states, 3 runs (56 to 72 atoms): 19 to 386 s each on 16 vCPUs (AMD EPYC).", "r²SCAN+rVV10 single point on a slab, with a search for lower electronic states, 2 runs (56 to 72 atoms): 107 to 457 s each on 16 vCPUs (AMD EPYC, Intel Xeon).", "optB88-vdW single point on a slab, with a search for lower electronic states, 2 runs (56 to 72 atoms): 43 to 68 s each on 16 vCPUs (AMD EPYC, Intel Xeon).", "RPBE single point on a slab, with a search for lower electronic states, 2 runs (56 to 72 atoms): 29 to 35 s each on 16 vCPUs (AMD EPYC).", "rev-vdW-DF2 force constants of an adsorbate by finite differences in the DFT code, 3 runs (72 atoms): 588 to 1,267 s each on 16 vCPUs (AMD EPYC, Intel Xeon)."]}